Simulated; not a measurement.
{"formula": "BaSnOS", "space_group": "Pbcm", "property": "refractive index and optical absorption", "method": {"name": "r²SCAN+rVV10 by independent particles, moved to HSE06's gap, without excitons, local fields, phonons or spin–orbit coupling", "program": "dft", "known_error": "In our tests on 54 crystals with direct gaps over 1.2 eV, it missed the refractive index measured below the gap by 3% on average, while Abbe numbers were about a quarter too high, and absorption near the edge was often only half the measured."}, "notes": ["The onsets share the error of HSE06's gap. In our tests on 150 semiconductors to which it gave 1 to 4 eV, HSE06 missed the measured gap by 0.3 eV on average, and was up to about 1 eV too narrow in ionic ones.", "Coordinates of k are in the reciprocal axes of the conventional cell.", "The remaining notes are on the crystal's structure and ground state.", "The gap in r²SCAN+rVV10 is typically 20 to 30% too narrow, by our tests."], "structure": {"cell": {"a": 5.634, "b": 12.519, "c": 5.863}, "sites": [["Ba", "4d", 0.1821, 0.1056, 0.25], ["Sn", "4d", 0.4049, 0.8324, 0.25], ["O", "4c", 0.4057, 0.25, 0], ["S", "4d", 0.3052, 0.4883, 0.25]], "relaxed_in": "r²SCAN+rVV10", "starting_structure": "a calculated one from the Open Quantum Materials Database"}, "values": {"refractive_index_at_long_wavelengths": 2.27, "electronic_permittivity": 5.15, "refractive_index_at_589_nm": 2.41, "refractive_index_at_589_nm_by_polarisation": {"along a": 2.35, "along b": 2.5, "along c": 2.38}, "birefringence_at_long_wavelengths": 0.102, "birefringence_at_589_nm": 0.148, "abbe_number": 11, "onset_of_direct_absorption_at_1_per_μm_eV": 3.59, "onset_above_band_gap_eV": 0.19, "onset_of_direct_absorption_at_10_per_μm_eV": 3.68, "direct_absorption_at_589_nm_per_μm": 0, "efficiency_of_an_ideal_solar_cell_0.5_μm_thick_by_direct_absorption_percent": 1.0}, "ground_state": {"method": "r²SCAN+rVV10", "program": "dft", "energy_above_hull_meV_per_atom": 65, "magnetic_order": "none"}, "notes_on_the_results": {"notes": ["Every transition is moved up by 0.48 eV, which makes the least direct gap 3.41 eV, as in HSE06. That is also its band gap, to within 0.02 eV.", "The transition across r²SCAN+rVV10's least direct gap, at the zone-boundary point k = (0.5, 0, 0), is forbidden or nearly so: its Kane energy 2|p|²/m is under 0.01 eV. The first transition at that point whose mean Kane energy is 1 eV or more lies 0.22 eV higher.", "The polarisations' onsets lie close together: their spread, from where one reaches 1 per μm to where all do, is 0.03 eV.", "Up to 10 eV, the mean ε₂, smoothed by 0.1 eV, has peaks of 8.4 at 4.0 eV, 7.6 at 5.1 eV and 6.1 at 6.0 eV.", "The remaining notes are on the crystal's structure and ground state.", "The crystal's relaxation began in space group Pbca with 32 atoms in the primitive cell, and ended within 0.03 Å of the higher symmetry of space group Pbcm."]}, "run_times": {"this_property": ["HSE06 single point with band energies (16 atoms, 24 k-points, bands at 6 k-points): 26 s on 16 vCPUs (AMD EPYC).", "r²SCAN+rVV10 single point with independent-particle optics (16 atoms, 48 k-points, 24-point k-mesh for the optics, 167 bands, k·p interpolation between the k-points): 83 s on 4 vCPUs (AMD EPYC).", "r²SCAN+rVV10 single point with independent-particle optics (16 atoms, 48 k-points, 1 k-point for the optics, 53 empty bands): 35 s on 4 vCPUs (AMD EPYC).", "Together these used 15 vCPU-minutes."]}}